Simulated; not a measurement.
{"formula": "Mn2Fe4GeSi", "space_group": "R-3m", "property": "magnetic ground state among collinear orders", "method": {"name": "r²SCAN", "program": "dft", "known_error": "On metals of V to Ni other than oxides and halides in our tests, it told rightly whether a magnet has a net moment or is an antiferromagnet in 82 of 96, made strong magnets' net moments 14% too large on average, and gave moments to 13 of 22 that have no magnetic order. Its competing phases and elements may have used any of our builds. Put on one zero, their energies agreed within 0.13 meV per atom in nine of ten, but about one magnetic run in fifty ended in another state."}, "notes": ["The moments are spins alone, and a site's is that within a sphere whose radius is about 0.4 of its atom's shortest bond.", "A label such as Fe1 counts that element's sites, in the structure's order.", "r²SCAN puts the magnetic metals Cr, Fe and Co too low in energy beside many of their compounds, so one that has been made can seem unstable, most of all where that element is among its competing phases.", "Plain r²SCAN's moments in the antiferromagnetic metals that we tested were about right where the measured ones are large, but 1 to 2 μB too high where those are about 2 μB or less. Plain r²SCAN also gives moments, small or large, to many metals that have no magnetic order."], "caution": "Some of these results are doubtful; see the notes after them.", "values": {"magnetic_order": "antiferromagnetic", "kind_of_order_is_decided_in_this_method": true, "net_moment_μB_per_formula_unit": 0.0, "site_moments_μB": {"Mn": [2.84, -2.84], "Fe1": [1.88, -1.88], "Fe2": [2.2, -2.2]}, "list_of_orders": [{"order": "spins opposed in all of the Fe1–Mn pairs at 2.42 Å, 1/3 of the Fe2–Mn pairs at 2.44 Å, 2/3 of the Fe1–Mn pairs at 2.46 Å and none of the Fe2–Mn pairs at 2.50 Å", "energy_meV_per_magnetic_atom": -92}, {"order": "the ground state's order (spins opposed in none of the Fe1–Mn pairs at 2.42 Å, 2/3 of the Fe2–Mn pairs at 2.44 Å, 1/3 of the Fe1–Mn pairs at 2.46 Å and all of the Fe2–Mn pairs at 2.50 Å)", "energy_meV_per_magnetic_atom": -92}, {"order": "spins opposed in half of the Fe1–Mn pairs at 2.42 Å, half of the Fe2–Mn pairs at 2.44 Å, half of the Fe1–Mn pairs at 2.46 Å and half of the Fe2–Mn pairs at 2.50 Å", "energy_meV_per_magnetic_atom": -89}, {"order": "parallel spins (2.3 μB on Mn)", "energy_meV_per_magnetic_atom": 0}]}, "structure": {"cell": {"a": 4.038, "c": 19.811}, "sites": [["Mn", "6c", 0, 0, 0.2471], ["Fe", "6c", 0, 0, 0.1254], ["Fe", "6c", 0, 0, 0.3763], ["Ge", "3a", 0, 0, 0], ["Si", "3b", 0, 0, 0.5]], "relaxed_in": "r²SCAN", "starting_structure": "a calculated one from the Materials Project"}, "ground_state": {"method": "r²SCAN", "program": "dft", "energy_above_hull_meV_per_atom": 110}, "notes_on_the_results": {"notes": ["By their coarse meshes of k-points, the list's energies can be several meV off.", "Spins are parallel out to 2.41 Å, and opposed in 1/3 of the Fe1–Mn pairs at 2.46 Å and in 2/3 of the Fe2–Mn pairs at 2.48 Å.", "This is the lowest state found from 53 collinear starts. The list's distances and energies, per Mn or Fe atom, are from rougher runs with fewer k-points, on the structure relaxed from parallel spins. With the two compared states relaxed and with the full k-points, this state lies 108 meV per Mn or Fe atom below parallel spins. The order that is lowest in the list ends 3.2 meV per Mn or Fe atom above this one. The list leaves out further states, from −75 up.", "By our own fit to the orders' energies, the couplings compete. So a non-collinear order, which this search leaves out, may be lower.", "In its magnetic order, a distortion strains the crystal by up to 1.2% and shifts atoms by up to 0.06 Å, which is averaged out in the structure that is given."]}}